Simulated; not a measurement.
{"formula": "Mn2Co2NiRhGa2", "space_group": "P-4m2", "property": "magnetic moments under pressure", "method": {"name": "r²SCAN, from cells of slightly less and more volume with the shape and atoms relaxed, at 0 K", "program": "dft", "known_error": "In our tests of r²SCAN on three strongly magnetic metals, the net moment's fall with pressure was within 12% of the measured one in two of them, but three times too small in YFe₂, and in 29 crystals whose d ln m/d ln V was 1 or more, another meta-GGA found no magnetic order in half, and typically differed by a factor of two in the rest."}, "notes": ["The remaining notes are on the crystal's structure and ground state.", "r²SCAN puts the magnetic metals Cr, Fe and Co too low in energy beside many of their compounds, so one that has been made can seem unstable, most of all where that element is among its competing phases.", "r²SCAN can give a metal moments that are too large, or that the real one lacks, and can choose the wrong order."], "structure": {"cell": {"a": 4.105, "c": 5.828}, "sites": [["Mn", "2g", 0, 0.5, 0.2428], ["Co", "1a", 0, 0, 0], ["Co", "1c", 0.5, 0.5, 0.5], ["Ni", "1b", 0.5, 0.5, 0], ["Rh", "1d", 0, 0, 0.5], ["Ga", "2g", 0, 0.5, 0.7564]], "relaxed_in": "r²SCAN", "starting_structure": "a calculated one from the Open Quantum Materials Database"}, "values": {"log_moment_slope_with_log_volume": 0.59, "hydrostatic_bulk_modulus_GPa": 178}, "ground_state": {"method": "r²SCAN", "program": "dft", "energy_above_hull_meV_per_atom": 25, "magnetic_order": "ferromagnetic"}, "notes_on_the_results": {"notes": ["With 2% less and more volume (steps of 0.02 in ln V), and the shape and atoms relaxed, in the same magnetic order, the pressure changes by +3.77 and −3.36 GPa, which is a bulk modulus of 178 GPa. Each 1% of volume changes a by 0.33% and c by 0.33%.", "The integral of the spin density's size, which is 1.38 μB per atom, changes by −1.11% when squeezed and by +1.25% when stretched, so d ln m/d ln V is 0.59. The net moment changes by −0.070 and +0.093 μB per formula unit."]}, "run_times": {"this_property": ["r²SCAN relaxation in a fixed cell, 5 runs (8 atoms, 864 k-points, spin-polarised): from 17 s (2 steps) to 28 s (4 steps) on 16 vCPUs (AMD EPYC), summing to 1.7 min."]}}